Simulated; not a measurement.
{"formula": "Li2BeGeO4", "space_group": "I-4", "property": "band gap", "method": {"name": "HSE06, without phonons or spin–orbit coupling, but for the values that name the coupling", "program": "dft"}, "caution": "The crystal's structure or ground state is in some doubt; see the notes after the results.", "values": {"band_gap_eV": 6.53, "gap_type": "direct", "valence_top_at": "Γ", "conduction_bottom_at": "Γ", "least_direct_gap_eV": 6.53, "band_gap_with_spin_orbit_eV": 6.53}, "structure": {"cell": {"a": 4.371, "c": 7.792}, "sites": [["Li", "2a", 0, 0, 0], ["Li", "2c", 0, 0.5, 0.25], ["Be", "2b", 0, 0, 0.5], ["Ge", "2d", 0, 0.5, 0.75], ["O", "8g", 0.2003, 0.2392, 0.6197]], "relaxed_in": "r²SCAN", "starting_structure": "a guess, made by putting other elements into a structure that a learned potential had relaxed, and scaling its cell"}, "ground_state": {"method": "r²SCAN", "program": "dft", "energy_above_hull_meV_per_atom": 18, "band_gap_eV": 5.39, "magnetic_order": "none"}, "notes_on_the_results": {"notes": ["Spin–orbit coupling doesn't change the gap in r²SCAN on this structure, and so is taken not to change HSE06's.", "The remaining notes are on the crystal's structure and ground state.", "The crystal lies 18 meV per atom above another structure of this formula, one from our own calculations in space group Pc."], "on_the_method": {"known_error": "In our tests on 19 crystals other than halides to which it gave over 6 eV, HSE06 missed the measured gap, mostly an edge of absorption, by 0.65 eV on average, and was usually too narrow."}}, "run_times": {"this_property": ["HSE06 single point with band energies (8 atoms, 75 k-points, bands at 5 k-points): 14 s on 16 vCPUs (Intel Xeon).", "r²SCAN+SOC single point with band energies (8 atoms, 128 k-points, with a search for the band edges over many further k-points): 11 s on 16 vCPUs (Intel Xeon).", "Together these used 6.7 vCPU-minutes.", "Of these, the runs added for a study of the band edges with spin–orbit coupling (methods run: r²SCAN+SOC) used 2.9 vCPU-minutes.", "A calculation may also rest on runs that weren't added for it."]}}